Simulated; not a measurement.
{"formula": "Ti2MnCoPt2Al2", "space_group": "P-4m2", "property": "electric field gradients and quadrupole couplings", "method": {"name": "r²SCAN", "program": "dft", "known_error": "These runs use the DFT code's usual PAW data, as the ground state did."}, "notes": ["The gradients are for atoms at rest. Vzz is the tensor's principal value of largest size. A coupling is the size of eQVzz/h, for the isotope's tabulated quadrupole moment Q (Stone, IAEA, INDC(NDS)-0833, 2021). A site's number counts its element's sites in the structure's order.", "Spin–orbit coupling is left out, which can move the gradients at and beside Pt. In our tests it moved some heavy elements' by next to nothing, and Bi's in Bi₂Se₃ by over half.", "The gradients are those of the magnetic state, whose order, uneven filling of the orbitals or slight distortion can give a site a gradient or an asymmetry that the structure's symmetry forbids. Where it makes a site's atoms differ, the largest is given. An NQR line leaves out the hyperfine field of that order, which would split it.", "The remaining notes are on the crystal's structure and ground state.", "r²SCAN puts the magnetic metals Cr, Fe and Co too low in energy beside many of their compounds, so one that has been made can seem unstable, most of all where that element is among its competing phases.", "r²SCAN can give a metal moments that are too large, or that the real one lacks, and can choose the wrong order."], "caution": "Some of these results are doubtful; see the notes after them.", "structure": {"cell": {"a": 4.259, "c": 6.082}, "sites": [["Ti", "2g", 0, 0.5, 0.2478], ["Mn", "1a", 0, 0, 0], ["Co", "1c", 0.5, 0.5, 0.5], ["Pt", "1b", 0.5, 0.5, 0], ["Pt", "1d", 0, 0, 0.5], ["Al", "2g", 0, 0.5, 0.7487]], "relaxed_in": "r²SCAN", "starting_structure": "a calculated one from the Open Quantum Materials Database"}, "values": {"sites": {"Ti": {"Vzz_1e21_V_per_m2": -0.65, "asymmetry": 0.79, "isotope": "49Ti", "quadrupole_coupling_size_MHz": 3.91, "highest_NQR_line_MHz": 0.782}, "Mn": {"Vzz_1e21_V_per_m2": 0.79, "asymmetry": 0.0, "isotope": "55Mn", "quadrupole_coupling_size_MHz": 6.3, "highest_NQR_line_MHz": 1.89}, "Co": {"Vzz_1e21_V_per_m2": -0.26, "asymmetry": 0.0, "isotope": "59Co", "quadrupole_coupling_size_MHz": 2.62, "highest_NQR_line_MHz": 0.561}, "Pt1": {"Vzz_1e21_V_per_m2": -3.98, "asymmetry": 0.0, "Vzz_axis": "along c"}, "Pt2": {"Vzz_1e21_V_per_m2": 3.4, "asymmetry": 0.0, "Vzz_axis": "along c"}, "Al": {"Vzz_1e21_V_per_m2": -0.38, "asymmetry": 0.62, "isotope": "27Al", "quadrupole_coupling_size_MHz": 1.35, "highest_NQR_line_MHz": 0.38}}}, "ground_state": {"method": "r²SCAN", "program": "dft", "energy_above_hull_meV_per_atom": 28, "magnetic_order": "antiferromagnetic"}, "notes_on_the_results": {"notes": ["By Löwdin's projections in the DFT code, Pt1's d orbitals hold 8.88 electrons, and dxy + dx²−y² − (dxz + dyz)/2 − dz² is −0.06, with z along the axis of Vzz; Pt2's d orbitals hold 8.90 electrons, and dxy + dx²−y² − (dxz + dyz)/2 − dz² is +0.04, with z along the axis of Vzz. These counts move charge from anions to cations, so they compare only between sites with like neighbours, and to about 0.03 electron. A positive imbalance makes Vzz more positive, but uneven p orbitals, which aren't counted, often outweigh it.", "The gradient at Pt1 and Pt2 is what is left of large parts that cancel.", "At Ti, Mn, Co and Al, a coarser mesh of k-points may change the gradient by up to a quarter, or by 0.04 × 10²¹ V/m² where it is small.", "We haven't compared a gradient at Pt1 and Pt2 with measurement, so the known error doesn't cover it."]}, "run_times": {"this_property": ["r²SCAN single point with electric field gradients (16 atoms, 864 k-points, spin-polarised): 2.5 min on 16 vCPUs (Intel Xeon).", "r²SCAN single point with electric field gradients on a coarser k-mesh as a check (16 atoms, 392 k-points, spin-polarised): 3.7 min on 4 vCPUs (Intel Xeon).", "r²SCAN single point (16 atoms, 400 k-points, spin-polarised): 66 s on 16 vCPUs (AMD EPYC).", "Together these used 72 vCPU-minutes."]}}